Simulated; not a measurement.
{"formula": "Rb3Cu2HgF9", "space_group": "C2", "property": "orbital make-up of the electronic states", "method": {"name": "r²SCAN+U (U = 3 eV on Cu), with Löwdin's projections of the states", "program": "our DFT code", "known_error": "In our tests on eleven compounds of Cr to Ni, VASP's U, which acts on other orbitals than our DFT code's, gave the d states 1 to 9 points more of the valence edge, in one made the lowest empty state another band's, and moved the d states' centre up by up to 0.4 eV and the anion's p down by up to 0.6 in the five where those were compared, while another choice of orbitals often changes a share by 10 to 60% of itself."}, "notes": ["Our DFT code projects the states on free atoms' orbitals, made orthogonal by Löwdin's method, and our own script averages over energy, so counts and shares are approximate.", "A shell's centre is the mean energy of the middle 80% of its filled states, over all its element's atoms, and its marks are the means around their 10% and 90% points. Its count includes its share of the bonds, so a formally empty shell has one too.", "What a shell has below the lowest energy that is counted, as in the 2s bands of N, O and F, is left out, so its count can be short.", "Energies are from the valence-band top, and states are counted down to −12 eV, or −17 for Rb 4p and Hg 5d. A shell may have gaps between its marks, so its centre is a mean and needn't be a level. Weight in a distant band can pull a mark far out, and the centre too.", "The U lowers the filled states of the shell that it acts on and raises the empty ones, so these figures depend on its size.", "The shares of the highest filled and the lowest empty state are means over any states that are degenerate with them. Those within 0.3 eV can differ, since a flatter band nearby can outweigh that state.", "The rest of the states lies in shells that aren't named, such as most elements' outer s, or in no orbital, as between the atoms. Most metals' empty p shells aren't projected on, so their neighbours' counts and shares take in part of that weight.", "These states are calculated without spin–orbit coupling, which would split Hg 5d and Rb 4p.", "The remaining notes are on the crystal's structure and ground state.", "In our tests on five chlorides and bromides, the gap in r²SCAN with a U was up to 1.5 eV too narrow. We have tested no fluoride, whose gap may be several eV too narrow.", "r²SCAN+U can choose the wrong magnetic order, or give one to a crystal that really has none.", "With a U, an order of the d orbitals can distort a crystal far more than it really does."], "caution": "The crystal's structure or ground state is in some doubt; see the notes after the results.", "values": {"filled_shells": {"Rb 4p": {"electrons_per_atom": 6.0, "centre_eV": -8.3, "lower_mark_eV": -8.5, "upper_mark_eV": -7.9}, "Cu 3d": {"electrons_per_atom": 9.1, "centre_eV": -3.03, "lower_mark_eV": -5.2, "upper_mark_eV": -1.1}, "Hg 5d": {"electrons_per_atom": 9.9, "centre_eV": -4.49, "lower_mark_eV": -5.9, "upper_mark_eV": -1.7}, "F 2p": {"electrons_per_atom": 5.8, "centre_eV": -2.77, "lower_mark_eV": -5.1, "upper_mark_eV": -1.5}}, "shares_within_0.3_eV_of_the_valence_band_top_percent": {"F 2p": 49, "Cu 3d": 38, "Hg 5d": 11, "the rest": 3}, "shares_within_0.3_eV_of_the_conduction_band_bottom_percent": {"Cu 3d": 71, "F 2p": 17, "the rest": 12}, "shares_of_the_highest_filled_state_percent": {"F 2p": 48, "Cu 3d": 40, "Hg 5d": 10, "the rest": 3}, "shares_of_the_lowest_empty_state_percent": {"Cu 3d": 68, "F 2p": 15, "the rest": 17}}, "structure": {"cell": {"a": 10.263, "b": 6.065, "c": 7.396, "beta": 91.48}, "sites": [["Rb", "2a", 0, 0, 0], ["Rb", "4c", 0.1683, 0.4871, 0.6694], ["Cu", "4c", 0.162, 0.4937, 0.1552], ["Hg", "2b", 0, 0.9781, 0.5], ["F", "2a", 0, 0.5069, 0], ["F", "4c", 0.0823, 0.2367, 0.3223], ["F", "4c", 0.0871, 0.712, 0.3111], ["F", "4c", 0.1832, 0.9886, 0.6856], ["F", "4c", 0.2392, 0.2827, 0.0028]], "relaxed_in": "r²SCAN+U (U = 3 eV on Cu)", "starting_structure": "a calculated one from the Alexandria database"}, "ground_state": {"method": "r²SCAN+U", "program": "our DFT code", "energy_above_hull_meV_per_atom": 10, "magnetic_order": "antiferromagnetic"}, "notes_on_the_results": {"notes": ["The highest energy at which Rb 4p holds most of the states is −7.98 eV, and the next band begins 1.50 eV above that.", "The remaining notes are on the crystal's structure and ground state.", "The crystal's relaxation began in space group P-3m1 with 15 atoms in the primitive cell, and didn't keep that symmetry.", "The electrons with a U may settle in several states, and this is the lowest that a search found in this cell."]}, "run_times": {"this_property": ["Our DFT code, r²SCAN+U single point with density of states (30 atoms, 48 k-points, 432-point k-mesh for the density of states, spin-polarised): 12 min on 16 vCPUs (Intel Xeon)."]}}